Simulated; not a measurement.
{"formula": "TbFeO3", "space_group": "Pnma", "property": "the electronic and static permittivities, Born charges and optical vibrations at Γ", "method": {"name": "the dielectric response, starting from the crystal as relaxed in r²SCAN", "program": "our DFT code", "run_in": "r²SCAN, with HSE06's ε∞", "as_run": ["Our DFT code calculated the vibrations at Γ and the Born charges in r²SCAN, from the forces and the Berry phases with atoms moved, for the relaxed crystal, in its magnetic order. Perturbation theory here doesn't take that functional with spin, so the electronic permittivity is HSE06's, on the same structure. In our tests HSE06's electronic permittivity was 5% below the measured one in MnO, and 7 to 25% below PBEsol+U's in four oxides."], "by_quantity": ["birefringence: HSE06, on the structure from r²SCAN, of the electrons alone, at long wavelengths; in size", "electronic permittivity: HSE06, on the structure from r²SCAN", "refractive index: HSE06, on the structure from r²SCAN, of the electrons alone, at long wavelengths"], "in_general": "Perturbation theory gives the electronic permittivity and, except in most magnets, the Born charges. Where it can't take the ground state's functional, another stands in. Harmonic vibrations give the ions' part. Against measurements, r²SCAN's electronic permittivity was typically 5% off (HSE06's 2%), at worst 31% high or 66% low, and the top frequency 3%. Across 120 crystals, r²SCAN's static permittivity was typically 4% off below 20, and 21% above. Our DFT code gives the electrons' response and force constants. A repeat uses VASP. Our own scripts take slopes where runs give only forces or Berry phases, impose symmetry and sum rules, find the modes, and apply Gonze and Lee's formulas.", "caveats": ["Our PAW files hold the 4f electrons of Tb in the core, as those of a trivalent ion, so its 4f moments and levels are left out unless a method treats that shell by name."]}, "notes": ["Our DFT code calculated the vibrations at Γ and the Born charges in r²SCAN, from the forces and the Berry phases with atoms moved, for the relaxed crystal, in its magnetic order. Perturbation theory here doesn't take that functional with spin, so the electronic permittivity is HSE06's, on the same structure. In our tests HSE06's electronic permittivity was 5% below the measured one in MnO, and 7 to 25% below PBEsol+U's in four oxides."], "structure": {"cell": {"a": 5.61, "b": 7.609, "c": 5.281}, "sites": [["Tb", "4c", 0.0695, 0.25, 0.4811], ["Fe", "4a", 0, 0, 0], ["O", "4c", 0.4633, 0.25, 0.6084], ["O", "8d", 0.1962, 0.5558, 0.6939]], "relaxed_in": "r²SCAN", "starting_structure": "a measured one from the Crystallography Open Database"}, "values": {"electronic_permittivity": "5.01 (in HSE06, on the structure from r²SCAN)", "static_permittivity": 28.2, "refractive_index": "2.238 (in HSE06, on the structure from r²SCAN)", "birefringence": "0.048 (in HSE06, on the structure from r²SCAN)", "lowest_optical_vibration_at_Γ_in_cm⁻¹": "81 (in r²SCAN)", "highest_vibration_at_Γ_without_the_longitudinal_shift_in_cm⁻¹": "629 (in r²SCAN)", "highest_vibration_at_Γ_with_the_longitudinal_shift_in_cm⁻¹": 677}, "notes_on_the_results": {"notes": ["Electronic permittivity ε∞, with the ions held: 5.12 along a, 4.90 along b and 5.01 along c, with a mean of 5.01. Well below the gap and above the vibrations, the mean gives a refractive index of 2.238, and the birefringence is 0.048.", "Born charges in e, as means over directions: Tb +3.89, Fe +4.32, O1 −2.75 (principal values −3.44, −2.81 and −2.00), O2 −2.73 (principal values −3.57, −2.41 and −2.21).", "Static permittivity, with the ions free and the cell held: 27.6 along a, 27.9 along b and 29.1 along c, with a mean of 28.2. Of the 23.2 that the ions add to the mean, 4.21 comes from the vibration at 234 cm⁻¹ (kinetic energy 62% Fe and 35% O), 3.70 from that at 232 cm⁻¹ (59% O and 35% Fe) and 3.11 from that at 300 cm⁻¹ (58% Fe and 40% O). The lowest vibration that adds 0.1 or more is at 109 cm⁻¹ (78% Tb and 20% Fe), and adds 0.14. The polar vibrations' mean frequency, weighted by what each adds and taken over inverse squares, is 230 cm⁻¹.", "Optical vibrations at Γ, without the longitudinal shift, run from 81 to 629 cm⁻¹, and number 57. The lowest one's kinetic energy is 81% Tb, and the highest one's 100% O. With the field that a long polar wave brings, the highest frequency in any direction is 677 cm⁻¹, and that vibration's kinetic energy is 81% O and 15% Fe.", "For comparison, the crystal was relaxed again and calculated wholly in PBEsol, with a U of 3.5 eV on Fe. Its volume there is 0.4% smaller. That gives a mean electronic permittivity of 6.45 and a static one of 26.6, with the lowest vibration at 78 cm⁻¹."]}, "run_times": {"this_calculation": ["Our DFT code, r²SCAN finite-difference Γ-point phonons with their ground state (20 atoms, 72 k-points, spin-polarised): 7.2 min on 16 vCPUs (AMD EPYC).", "Our DFT code, r²SCAN single point with Berry-phase polarisation, 18 runs (20 atoms, 120 k-points, spin-polarised): 43 s to 2.8 min each on 16 vCPUs, summing to 30 min.", "Our DFT code, HSE06 single point (20 atoms, 24 k-points, spin-polarised): 3.1 min on 16 vCPUs (AMD EPYC).", "Our DFT code, HSE06 DFPT permittivity and Born charges with their ground state (20 atoms, 24 k-points, spin-polarised): 7.8 min on 32 vCPUs (AMD EPYC).", "Our DFT code, PBEsol+U single point (20 atoms, 54 k-points, spin-polarised): 24 s on 4 vCPUs (AMD EPYC).", "Our DFT code, PBEsol+U single point (20 atoms, 180 k-points, spin-polarised): 17 s on 16 vCPUs (AMD EPYC).", "Our DFT code, PBEsol+U relaxation (20 atoms, 54 k-points, spin-polarised, 6 steps): 24 s on 16 vCPUs (AMD EPYC).", "Our DFT code, PBEsol+U single point with band energies, 2 runs (20 atoms, 180 k-points, spin-polarised): 25 s (bands at 5 k-points) and 37 s (bands at 102 k-points) on 16 vCPUs (Intel Xeon).", "Our DFT code, PBEsol+U DFPT Γ-point phonons, permittivity and Born charges with their ground state (20 atoms, 72 k-points, 288-point k-mesh for the field's response in a reduced basis, spin-polarised): 24 min on 16 vCPUs (Intel Xeon).", "Together these used 22 vCPU-hours."]}}